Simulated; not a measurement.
{"formula": "Bi6GeTe10", "space_group": "R-3m", "property": "large polarons", "method": {"name": "r²SCAN+rVV10, by Fröhlich's model and Feynman's solution of it, from the band masses, the Born charges and the vibrations at Γ, with the response to a field in r²SCAN", "program": "dft", "known_error": "In our tests on six simple semiconductors and halides, the electrons' coupling lay within 20% of the value that follows from measurements in five (listed by Devreese, arXiv:cond-mat/0004497) and was half of it in CuCl (whose measured phonon we took from memory), and holes, edges of d or f bands and compounds of Pb, Bi or Po weren't tested."}, "notes": ["Those differ slightly, which adds to the error of any difference between the runs, and can by itself fail a check.", "Spin–orbit coupling is left out. Where an edge is made of the levels of Bi or Te, other than s levels, it can change that carrier's mass severalfold, and the other values change with the mass.", "Masses are in electron masses, at the polar phonons' energy from each band edge, and α is the Fröhlich coupling. The model leaves out short-range forces, which can trap a carrier whatever its α.", "Here k is in the reciprocal vectors of the cell that is given.", "The remaining notes are on the crystal's structure and ground state.", "Without spin–orbit coupling, the gap in r²SCAN+rVV10 of a compound of Pb, Bi or Po can be far wider than the real one, as it is in PbTe and Bi₂Te₃.", "With spin–orbit coupling a gap in r²SCAN+rVV10 is usually too narrow, so it needn't be nearer the real one than the gap without."], "caution": "Some of these results are doubtful; see the notes after them.", "structure": {"cell": {"a": 4.37, "c": 104.72}, "sites": [["Bi", "6c", 0, 0, 0.2365], ["Bi", "6c", 0, 0, 0.2979], ["Bi", "6c", 0, 0, 0.4693], ["Ge", "3a", 0, 0, 0], ["Te", "6c", 0, 0, 0.0519], ["Te", "6c", 0, 0, 0.1164], ["Te", "6c", 0, 0, 0.1809], ["Te", "6c", 0, 0, 0.349], ["Te", "6c", 0, 0, 0.4137]], "relaxed_in": "r²SCAN+rVV10", "starting_structure": "a guess, made by putting other elements into another crystal's structure, and relaxing or resizing it with learned potentials"}, "values": {"electron_frohlich_coupling": null, "electron_polaron_binding_meV": null, "electron_polaron_mass_m_e": null, "hole_frohlich_coupling": null, "hole_polaron_binding_meV": null, "hole_polaron_mass_m_e": null, "mean_longitudinal_polar_phonon_meV": null}, "ground_state": {"method": "r²SCAN+rVV10", "program": "dft", "energy_above_hull_meV_per_atom": 7, "magnetic_order": "none"}, "notes_on_the_results": {"notes": ["A polar vibration is so soft that the coupling depends on small errors in the forces. The lowest polar one lies at 9 cm⁻¹, and its kinetic energy is 58% Bi, 26% Te and 15% Ge. Adding (2.5 meV)² to the square of each vibration's energy changes the coupling by more than our limit of 8%.", "ε∞ is 26.31 and ε₀ is too large to be sure of, and 1/ε∞ − 1/ε₀, as a mean over directions, is 0.0348. The longitudinal polar modes that screen most lie between 6 and 17 meV. Of all this, only ε∞ counts as a value.", "Electrons, at the zone-boundary point k = (0, 0, 1.5): the conductivity mass is 0.14, and α uses ⟨√m⟩² = 0.16. Summed over the polar modes, α is 0.53, and with a mean phonon of 10 meV the length √(ħ/2mω) is 48.3 Å. The polaron is bound by 5.6 meV, and its mass is 0.15. With the band's anisotropy, the coupling is taken to add to the polaron's mass as α = 0.60 would in a round band. By direction and band, the masses run from about 0.099 to 0.55 or more, so one mass stands for them only roughly. None of these numbers for the electrons counts as a value, since they rest on that soft vibration.", "Holes, at the zone-boundary point k = (0, 0, 1.5): the conductivity mass is 0.29, and α uses ⟨√m⟩² = 0.20. Summed over the polar modes, α is 0.61, and with a mean phonon of 10 meV the length √(ħ/2mω) is 42.5 Å. The polaron is bound by 6.3 meV, and its mass is 0.32. With the band's anisotropy, the coupling is taken to add to the polaron's mass as α = 0.70 would in a round band. By direction and band, the masses run from about 0.12 to 0.83 or more, so one mass stands for them only roughly. None of these numbers for the holes counts as a value, since they rest on that soft vibration.", "The lowest vibration at Γ, at 9 cm⁻¹, is too near zero to tell whether the crystal would distort.", "With so narrow a calculated gap, ε∞ and a light band's mass can be far off, and the polarons' values with them."]}, "run_times": {"this_property": ["r²SCAN+rVV10 finite-difference Γ-point phonons with their ground state, 2 runs (17 atoms): 4.7 min (100 k-points) and 16 min (361 k-points) on 16 vCPUs (AMD EPYC).", "r²SCAN DFPT permittivity and Born charges with their ground state (17 atoms, 100 k-points, 240-point k-mesh for the field's response in a reduced basis): 20 min on 16 vCPUs (AMD EPYC).", "r²SCAN DFPT permittivity and Born charges with their ground state (17 atoms, 361 k-points, further k-points of its own for the field's response): 9.4 min on 16 vCPUs (AMD EPYC).", "r²SCAN+rVV10 single point with band energies (17 atoms, 49 k-points, bands at 56 k-points): 24 s on 16 vCPUs (Intel Xeon).", "Together these used 14 vCPU-hours."]}}